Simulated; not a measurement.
{"material": "amorphous SiO₂/largely crystalline HfO₂ with an oxide layer of 50% Bi and 50% Ge", "family": "dipole layers between amorphous silica and largely crystalline hafnia", "design": {"dopant": "Ge", "codopant": "Bi", "share": 50}, "added_cations_1e14_per_cm2": {"Bi": 3.63, "Ge": 3.63}, "method": "Learned potentials made this structure. NEP89 quenched the two films, and PET-MAD relaxed them, and then, with every mass set to 25 u, melted the middle of the stack at 5000 K, held it at 3200 K for 4.5 ps, cooled it to 1400 K in 9 ps and then to 100 K, and relaxed it. r²SCAN at 500 eV (PAW, Γ point, dipole correction) then relaxed it for up to 12 steps, towards 0.12 eV/Å. Atoms tagged 0 stayed where the potentials put them, and those tagged 2 moved as one body. The undoped stacks' and crystalline oxides' values were calculated beforehand in the DFT code, with the same PAW files. A threshold shift is the vacuum step of a blank, which is the same stack with a layer of HfO₂, less this stack's.", "check_against_measurements": "This method missed its check: for six elements, differences between mean shifts were 0.32 V off, where 0.25 was allowed and predicting no change gives 0.44. That supports a large change's direction, and not its size. The other quantities are unchecked. No measured shift was compared for Bi. No measured shift was compared for Ge.", "limits": "There is no silicon channel, gate metal or fixed charge, and the layer was put at the interface by hand. The potentials have no explicit long-range electrostatics. PET-MAD's energies favour large dipoles more than r²SCAN's do, so it probably exaggerates differences between layers. The slab's free faces can set its gap. The melt's height is fixed by an assumed volume for each oxide, which the added thickness mostly repeats.", "note": "This is one small glass. Its step scatters from glass to glass by 0.6 to 1.2 V, depending on the layer, so only the mean of many is a prediction. A state's shares are as the DFT code divides it among the atoms, and another division would give other shares.", "zero_of_the_shifts": "The blank only adds HfO₂ to HfO₂, which should shift nothing, yet its vacuum step lies 0.26 ± 0.05 V from that of the stack with no layer, for an unknown cause. So the zero of these shifts is unsure by about that much, and those from the blank were mostly more negative than the measured ones.", "threshold_shift_of_all_cells_V": {"mean": -0.493, "standard_error": 0.067, "cells": 128, "mean_from_the_stack_with_no_layer": -0.228}, "r2SCAN": {"vacuum_step_hafnia_less_silica_eV": -1.409, "slab_gap_eV": 3.603, "highest_filled_state_shares": {"O": 0.96, "Si": 0.01, "Hf": 0.03, "Ge": 0.0, "Bi": 0.01}, "lowest_empty_state_shares": {"O": 0.46, "Si": 0.0, "Hf": 0.06, "Ge": 0.06, "Bi": 0.42}, "threshold_shift_V": 0.238, "largest_force_left_eV_per_angstrom": 0.085, "dopants": {"Bi": {"effective_coordination_number": 3.22, "oxygen_bond_angstrom": 2.161, "share_of_its_oxygens_on_Si": 0.33, "share_of_its_oxygens_on_Hf": 0.5}, "Ge": {"effective_coordination_number": 3.98, "oxygen_bond_angstrom": 1.758, "share_of_its_oxygens_on_Si": 0.07, "share_of_its_oxygens_on_Hf": 0.64}}, "Si_O_Si_bridges": 44, "oxygens_on_one_Si": 8, "O_O_bonds": 0}, "structure_from_the_learned_potentials": {"cell_angstrom": [10.5, 10.5, 29.0], "elements": "O O O O O Si Si O O O O O O O Si O O Si O O O Si Si Si Si O O Si O O O Si O Si O O O O O O O Si O O O Si O Si O O Si Si O O Si O Si O O Si Si O O O Si O Si O O Si O Si Hf Hf Hf Hf Hf O O O O Hf O O Hf O Hf Hf Hf O O O O Hf O Hf O O O O O O O O O O O O O O O Hf Hf O Hf O Hf O O O Hf O Hf O O O O Hf O Hf O Hf Hf Hf O O O O O O O O O Hf O Ge O O O O O Bi O O O Bi O O Bi Bi Ge Ge O Ge O O", "tags": "1110111100111110000111101000101100000110110110000100000100101100011000012121212121222121221112221112222122112112122122121111221111112122122122111111111111111111111111", "positions_angstrom": [[2.773, 9.044, 12.478], [2.228, 7.649, 10.316], [2.093, 4.425, 9.84], [6.349, 4.383, 5.56], [6.626, 9.105, 8.916], [2.251, 7.584, 11.97], [1.758, 3.681, 11.263], [3.339, 6.438, 12.388], [3.03, 7.819, 5.913], [0.044, 4.913, 8.291], [10.164, 0.351, 9.765], [8.664, 1.861, 11.552], [8.695, 7.595, 14.948], [0.808, 7.427, 12.656], [3.622, 9.962, 11.482], [4.617, 9.996, 6.081], [5.6, 1.878, 5.567], [1.66, 4.864, 8.347], [2.139, 3.711, 7.315], [0.919, 4.599, 12.241], [7.529, 8.477, 11.319], [7.122, 1.948, 11.026], [2.462, 8.852, 9.232], [7.954, 4.515, 5.825], [6.435, 9.385, 10.504], [3.749, 8.804, 8.262], [10.024, 2.492, 7.246], [2.183, 3.877, 5.694], [6.833, 2.722, 9.609], [4.959, 3.397, 7.64], [7.069, 3.875, 16.607], [9.972, 1.794, 10.504], [3.728, 3.622, 5.264], [8.817, 10.15, 5.961], [9.662, 0.844, 5.229], [1.021, 2.878, 5.099], [1.15, 9.013, 8.259], [5.931, 2.599, 12.002], [7.137, 6.737, 9.432], [2.187, 6.271, 7.752], [1.512, 7.956, 18.794], [4.355, 2.293, 11.534], [5.723, 0.973, 8.039], [9.468, 8.309, 9.565], [2.738, 10.184, 10.133], [6.803, 7.678, 8.111], [1.872, 5.429, 5.285], [10.202, 9.527, 8.743], [5.679, 7.827, 6.942], [4.003, 0.855, 12.175], [5.149, 3.364, 6.012], [10.038, 2.383, 5.618], [9.385, 9.998, 7.462], [8.171, 4.303, 7.44], [5.798, 0.552, 6.457], [4.323, 2.226, 9.913], [9.48, 3.697, 8.188], [8.848, 3.365, 5.078], [6.696, 0.422, 10.816], [4.233, 8.568, 6.747], [8.365, 7.387, 10.373], [9.425, 3.024, 9.61], [7.244, 10.468, 6.077], [8.555, 5.945, 5.308], [9.135, 7.288, 6.027], [3.212, 3.336, 11.957], [5.465, 2.373, 8.784], [8.223, 7.359, 7.386], [0.26, 7.228, 6.205], [1.817, 6.752, 6.24], [8.934, 8.699, 5.226], [8.761, 0.8, 15.326], [0.95, 1.31, 23.485], [4.985, 4.64, 19.772], [3.544, 3.06, 22.4], [10.281, 8.382, 19.8], [8.793, 6.56, 22.377], [3.753, 3.016, 20.337], [2.428, 4.809, 22.105], [6.717, 8.134, 18.695], [7.673, 4.811, 22.093], [0.336, 2.841, 17.19], [4.915, 3.064, 23.874], [7.357, 10.054, 23.91], [6.209, 1.308, 23.497], [8.926, 9.974, 20.218], [3.545, 6.562, 22.398], [7.708, 10.084, 18.505], [8.791, 10.06, 22.376], [2.102, 3.058, 23.922], [0.273, 6.882, 16.358], [1.27, 5.334, 18.575], [1.436, 9.326, 16.547], [6.21, 4.81, 23.494], [10.16, 3.06, 23.852], [0.954, 4.807, 23.487], [4.717, 2.438, 15.633], [8.942, 3.136, 20.306], [3.696, 0.986, 17.943], [4.955, 1.316, 21.915], [4.955, 8.31, 21.914], [7.358, 6.56, 23.908], [2.1, 6.56, 23.914], [3.667, 10.031, 20.199], [7.674, 8.309, 22.09], [10.202, 1.313, 21.896], [6.277, 1.261, 17.786], [0.845, 2.958, 19.396], [10.202, 8.314, 21.897], [6.839, 5.16, 18.998], [6.172, 10.242, 19.864], [6.211, 8.307, 23.492], [3.533, 4.39, 16.286], [7.358, 3.061, 23.91], [0.954, 8.311, 23.485], [9.755, 10.257, 14.586], [3.543, 10.063, 22.397], [4.914, 10.063, 23.869], [4.956, 9.093, 11.086], [2.099, 10.06, 23.918], [7.588, 3.139, 18.414], [9.396, 6.555, 20.137], [4.865, 1.358, 19.744], [1.776, 3.593, 16.142], [10.161, 6.561, 23.852], [4.914, 6.562, 23.874], [0.826, 1.028, 17.875], [4.984, 8.458, 19.759], [9.293, 8.61, 18.034], [2.172, 9.996, 18.244], [4.955, 9.976, 15.811], [10.289, 4.668, 19.756], [8.791, 3.061, 22.377], [10.313, 1.302, 19.791], [2.426, 1.312, 22.102], [10.202, 4.808, 21.899], [8.243, 10.182, 16.475], [2.429, 8.314, 22.104], [4.952, 4.815, 21.914], [8.745, 1.405, 18.499], [10.158, 10.066, 23.851], [7.673, 1.309, 22.099], [6.05, 7.442, 16.147], [10.036, 8.812, 16.037], [6.218, 2.873, 19.865], [1.549, 6.685, 17.515], [3.881, 7.863, 14.661], [4.435, 4.938, 14.58], [9.384, 4.167, 17.97], [4.249, 6.572, 20.149], [4.383, 4.161, 17.979], [6.956, 8.44, 14.246], [0.914, 2.27, 11.072], [3.971, 8.67, 17.921], [7.391, 1.321, 14.616], [7.629, 6.527, 17.566], [9.562, 2.112, 15.866], [6.153, 6.706, 13.325], [10.02, 5.885, 13.036], [6.542, 3.28, 14.7], [4.451, 8.244, 16.274], [4.468, 6.465, 13.721], [3.106, 6.379, 16.728], [4.925, 1.005, 16.645], [9.029, 6.225, 11.227], [0.966, 10.105, 19.926]]}, "structure_after_r2SCAN": {"cell_angstrom": [10.5, 10.5, 29.0], "elements": "O O O O O Si Si O O O O O O O Si O O Si O O O Si Si Si Si O O Si O O O Si O Si O O O O O O O Si O O O Si O Si O O Si Si O O Si O Si O O Si Si O O O Si O Si O O Si O Si Hf Hf Hf Hf Hf O O O O Hf O O Hf O Hf Hf Hf O O O O Hf O Hf O O O O O O O O O O O O O O O Hf Hf O Hf O Hf O O O Hf O Hf O O O O Hf O Hf O Hf Hf Hf O O O O O O O O O Hf O Ge O O O O O Bi O O O Bi O O Bi Bi Ge Ge O Ge O O", "tags": "1110111100111110000111101000101100000110110110000100000100101100011000012121212121222121221112221112222122112112122122121111221111112122122122111111111111111111111111", "positions_angstrom": [[2.784, 9.05, 12.461], [2.216, 7.673, 10.305], [2.102, 4.432, 9.835], [6.349, 4.383, 5.56], [6.64, 9.121, 8.884], [2.247, 7.591, 11.958], [1.759, 3.699, 11.265], [3.344, 6.436, 12.312], [3.03, 7.819, 5.913], [0.044, 4.913, 8.291], [10.164, 0.348, 9.767], [8.666, 1.868, 11.542], [8.806, 7.661, 14.466], [0.82, 7.422, 12.664], [3.618, 9.98, 11.468], [4.617, 9.996, 6.081], [5.6, 1.878, 5.567], [1.66, 4.864, 8.347], [2.139, 3.711, 7.315], [0.924, 4.613, 12.238], [7.532, 8.538, 11.292], [7.133, 1.976, 10.999], [2.459, 8.87, 9.228], [7.954, 4.515, 5.825], [6.427, 9.427, 10.456], [3.749, 8.804, 8.262], [10.024, 2.492, 7.246], [2.183, 3.877, 5.694], [6.838, 2.755, 9.588], [4.959, 3.397, 7.64], [7.002, 3.917, 16.449], [9.986, 1.794, 10.502], [3.728, 3.622, 5.264], [8.817, 10.15, 5.961], [9.662, 0.844, 5.229], [1.021, 2.878, 5.099], [1.15, 9.013, 8.259], [5.934, 2.618, 11.976], [7.128, 6.756, 9.443], [2.187, 6.271, 7.752], [1.45, 7.773, 18.492], [4.352, 2.305, 11.523], [5.723, 0.973, 8.039], [9.468, 8.306, 9.562], [2.734, 10.206, 10.12], [6.803, 7.678, 8.111], [1.872, 5.429, 5.285], [10.202, 9.527, 8.743], [5.679, 7.827, 6.942], [4.011, 0.866, 12.166], [5.149, 3.364, 6.012], [10.038, 2.383, 5.618], [9.385, 9.998, 7.462], [8.171, 4.303, 7.44], [5.798, 0.552, 6.457], [4.329, 2.225, 9.906], [9.48, 3.697, 8.188], [8.848, 3.365, 5.078], [6.696, 0.459, 10.765], [4.233, 8.568, 6.747], [8.366, 7.397, 10.383], [9.429, 3.02, 9.606], [7.244, 10.468, 6.077], [8.555, 5.945, 5.308], [9.135, 7.288, 6.027], [3.218, 3.349, 11.951], [5.468, 2.377, 8.78], [8.223, 7.359, 7.386], [0.26, 7.228, 6.205], [1.817, 6.752, 6.24], [8.934, 8.699, 5.226], [8.772, 0.831, 15.156], [0.882, 1.149, 23.246], [4.895, 4.494, 19.525], [3.477, 2.9, 22.161], [10.238, 8.24, 19.536], [8.725, 6.4, 22.138], [3.673, 2.855, 20.096], [2.36, 4.648, 21.866], [6.69, 7.948, 18.53], [7.605, 4.65, 21.853], [0.397, 2.846, 17.039], [4.848, 2.904, 23.634], [7.29, 9.894, 23.671], [6.142, 1.148, 23.257], [8.876, 9.8, 19.985], [3.478, 6.401, 22.158], [7.683, 9.934, 18.262], [8.723, 9.899, 22.137], [2.034, 2.897, 23.682], [0.196, 6.828, 16.016], [1.066, 5.101, 18.157], [1.396, 9.276, 16.3], [6.142, 4.649, 23.254], [10.092, 2.899, 23.613], [0.886, 4.647, 23.248], [4.769, 2.436, 15.339], [8.851, 3.008, 20.071], [3.695, 0.876, 17.663], [4.887, 1.156, 21.676], [4.887, 8.15, 21.674], [7.291, 6.4, 23.669], [2.033, 6.4, 23.675], [3.613, 9.885, 19.943], [7.606, 8.149, 21.85], [10.134, 1.153, 21.656], [6.274, 1.226, 17.535], [0.782, 2.856, 19.259], [10.135, 8.153, 21.658], [6.756, 5.03, 18.814], [6.114, 10.111, 19.568], [6.144, 8.147, 23.253], [3.528, 4.258, 16.008], [7.29, 2.901, 23.671], [0.886, 8.15, 23.246], [9.788, 10.334, 14.385], [3.475, 9.903, 22.157], [4.846, 9.903, 23.629], [4.96, 9.127, 11.053], [2.031, 9.9, 23.678], [7.523, 2.984, 18.21], [9.332, 6.425, 19.882], [4.808, 1.227, 19.508], [1.804, 3.395, 15.84], [10.093, 6.401, 23.612], [4.846, 6.401, 23.634], [0.851, 0.987, 17.685], [4.939, 8.306, 19.514], [9.257, 8.499, 17.769], [2.147, 9.886, 17.984], [5.043, 10.035, 15.521], [10.18, 4.537, 19.539], [8.723, 2.9, 22.138], [10.284, 1.156, 19.554], [2.359, 1.152, 21.863], [10.134, 4.648, 21.66], [8.254, 10.136, 16.234], [2.361, 8.153, 21.865], [4.885, 4.654, 21.675], [8.694, 1.238, 18.321], [10.09, 9.905, 23.611], [7.606, 1.149, 21.86], [6.241, 7.574, 15.901], [10.023, 8.807, 15.756], [6.145, 2.743, 19.66], [1.44, 6.516, 17.191], [3.886, 7.791, 14.585], [4.592, 4.921, 14.411], [9.276, 4.047, 17.779], [4.166, 6.427, 19.903], [4.309, 3.974, 17.737], [7.047, 8.528, 13.876], [0.927, 2.277, 11.058], [3.99, 8.568, 17.637], [7.414, 1.366, 14.442], [7.604, 6.342, 17.377], [9.528, 2.122, 15.787], [6.168, 6.775, 13.105], [10.017, 5.901, 13.111], [6.638, 3.356, 14.496], [4.656, 8.359, 16.028], [4.526, 6.466, 13.591], [2.968, 6.126, 16.465], [4.937, 1.04, 16.385], [8.986, 6.274, 11.306], [0.919, 9.943, 19.654]]}, "run_times": ["melt and quench of 2 cells with the learned potential PET-MAD, 64 runs (166 atoms): 2,166 to 7,622 s each on 4 vCPUs (AMD EPYC, Intel Xeon).", "r²SCAN relaxation, 128 runs (166 atoms): 136 to 1,329 s each on 16 vCPUs (AMD EPYC, Intel Xeon).", "HSE06 single point, 4 runs (166 atoms): 404 to 640 s each on 16 vCPUs (AMD EPYC, Intel Xeon)."]}